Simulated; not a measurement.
{"formula": "(NH4)2Cu(PO3F)2·2H2O", "space_group": "C2/m", "property": "magnetic ground state among collinear orders", "method": {"name": "r²SCAN+U+rVV10 (U = 3 eV on Cu)", "program": "dft", "known_error": "It can choose the wrong order, or give one to a crystal that really has none, and on three antiferromagnets of divalent Cu in our tests, r²SCAN with a U made the strongest coupling 1.3 to 1.9 times the measured one. Its competing phases and elements may have used one too. Put on one zero, their energies agreed within 0.13 meV per atom in nine of ten, but about one magnetic run in fifty ended in another state."}, "notes": ["The moments are spins alone, and a site's is that within a sphere whose radius is about 0.4 of its atom's shortest bond.", "A label such as O3 counts that element's sites, in the structure's order.", "In our tests on ten oxides and oxychlorides of divalent Cu, the gap in r²SCAN with a U missed measured ones by 0.4 eV on average, and was from 1.0 too narrow to 0.4 too wide."], "caution": "Some of these results are doubtful; see the notes after them.", "structure": {"cell": {"a": 13.253, "b": 5.183, "c": 7.374, "beta": 114.52}, "sites": [["N", "4i", 0.3325, 0, 0.2267], ["H", "4i", 0.2476, 0, 0.1775], ["H", "4i", 0.3689, 0, 0.3817], ["H", "8j", 0.0247, 0.1507, 0.3568], ["H", "8j", 0.1427, 0.3418, 0.8269], ["Cu", "2a", 0, 0, 0], ["P", "4i", 0.3667, 0, 0.7749], ["O", "4i", 0.0203, 0, 0.7063], ["O", "4i", 0.4285, 0, 0.6428], ["O", "8j", 0.1207, 0.2579, 0.1018], ["F", "4i", 0.2387, 0, 0.6276]], "relaxed_in": "r²SCAN+U+rVV10 (U = 3 eV on Cu)", "starting_structure": "a measured one from the Crystallography Open Database"}, "values": {"magnetic_order": "antiferromagnetic", "kind_of_order_is_decided_in_this_method": true, "net_moment_μB_per_formula_unit": 0.0, "site_moments_μB": {"Cu": [0.79, -0.79], "O3": [0.04, -0.04]}, "list_of_orders": [{"order": "the ground state's order (spins opposed in all of the Cu–Cu pairs at 5.18 Å, half at 7.12 Å and all at 7.37 Å)", "energy_meV_per_magnetic_atom": -8.6}, {"order": "spins opposed in all of the Cu–Cu pairs at 5.18 Å, half at 7.12 Å and none at 7.37 Å", "energy_meV_per_magnetic_atom": -8.6}, {"order": "spins opposed in none of the Cu–Cu pairs at 5.18 Å, all at 7.12 Å and all at 7.37 Å", "energy_meV_per_magnetic_atom": 0.0}, {"order": "parallel spins", "energy_meV_per_magnetic_atom": 0}]}, "ground_state": {"method": "r²SCAN+U+rVV10", "program": "dft", "energy_above_hull_meV_per_atom": 10}, "notes_on_the_results": {"notes": ["By their coarse meshes of k-points, the list's energies can be several meV off.", "Spins are opposed in all of the Cu–Cu pairs at 5.18 Å and in half at 7.12 Å. The spins form alternating (1 1 −1) layers, 4.2 Å apart.", "This is the lowest state found from seven collinear starts. The list's distances and energies, per Cu, are from rougher runs with fewer k-points, on the structure relaxed from parallel spins. With the two compared states relaxed and with the full k-points, this state lies 8.6 meV per Cu below parallel spins. The list leaves out further states, from 0.0 up.", "The electrons with a U may settle in several states, and this is the lowest that a search found in this cell."]}}